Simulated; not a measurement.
{"formula": "Hg2BeTe3", "space_group": "Cmc2_1", "property": "point defect", "of": {"defect": "Gd on Hg's site"}, "method": {"name": "r²SCAN+rVV10 supercell at one k-point, searched from several starting structures in PBEsol, relaxed in VASP, given its energies by single points in our DFT code, corrected for its size, and set against HSE06's band edges, with the 4f electrons of Gd held in the core, as many as Gd³⁺ has, but only in VASP", "program": "VASP 6.6.1 for the supercells' structures, with our DFT code for their energies, our DFT code for the band edges and the permittivity, and pydefect 0.10.1 for the correction", "known_error": "This sort of defect wasn't checked systematically, but donors' levels deeper than 0.1 eV were 0.4 eV from measured ones on average, and anion vacancies' 0.6 eV; any level at which the 4f shell of Gd gains or loses an electron is missing, and so is any charge that needs one; formation energies were 0.5 eV off for Schottky and Frenkel pairs, nearly all in halides, and a like calculation of neutral oxygen vacancies was 0.8 eV off. All those tests but the oxygen vacancies' had VASP's energies for the supercells, and not our DFT code's. The cells weren't relaxed again in our DFT code, which would usually change the energies only slightly."}, "notes": ["Charges from +1 to −1 were calculated, in a supercell of 48 atoms whose images lie 10.5 Å apart. There, at one mean-value k-point, away from Γ, VASP relaxed ten defect structures with PBEsol, and then, with r²SCAN+rVV10, the best at each charge that the defect held. A relaxation stops, often at its first step in the second functional, once it is predicted to gain under 4 meV more in the first or 8 meV in the second, and that gain is counted. One that runs out of steps may have up to 50 meV left. The size correction (after Kumagai and Oba) uses a static permittivity of 15.8 to 15.9 by axis.", "Only the nearest neighbours are listed, so longer bonds may be left out.", "The remaining notes are on the crystal's structure and ground state.", "Without spin–orbit coupling, a narrow gap in r²SCAN+rVV10 of a compound of Sb, Te, Hg or Tl can be too wide as well as too narrow.", "With spin–orbit coupling a gap in r²SCAN+rVV10 is usually too narrow, so it needn't be nearer the real one than the gap without."], "values": {"host_band_gap_eV": 1.22, "stable_charges": [1, 0], "transition_levels": [{"charges": "+1/0", "above_valence_band_eV": 1.21, "below_conduction_band_eV": 0.01, "kind": "shallow donor"}], "formation_energy_with_fermi_level_at_valence_band_top_eV": {"+1": 0.83, "0": 2.05, "-1": 3.35}, "formation_energy_with_fermi_level_in_mid_gap_eV": 1.44, "growth_for_these_energies": {"favours_the_defect": "most", "chemical_potentials_from_elements_at_0_K_eV": {"Gd": -3.64, "Hg": 0.0}, "in_equilibrium_with": ["the phases into which the crystal would decompose, in its place", "elemental Hg", "solid HgTe from the Materials Project", "solid Gd₂Te₃ from the Materials Project"]}}, "structure": {"cell": {"a": 13.102, "b": 7.596, "c": 7.195}, "sites": [["Hg", "8b", 0.1584, 0.1696, 0], ["Be", "4a", 0, 0.3459, 0.494], ["Te", "4a", 0, 0.3686, 0.8377], ["Te", "8b", 0.1506, 0.1866, 0.391]], "relaxed_in": "r²SCAN+rVV10", "starting_structure": "a calculated one from the Open Quantum Materials Database"}, "ground_state": {"method": "r²SCAN+rVV10", "program": "our DFT code", "energy_above_hull_meV_per_atom": 13, "magnetic_order": "none"}, "notes_on_the_results": {"notes": ["Aligned by the mean electrostatic potential, HSE06's valence-band top lies 0.22 eV below r²SCAN+rVV10's, and its conduction-band bottom 0.19 eV above r²SCAN+rVV10's, whose gap is 0.81 eV with the supercell's settings. These values leave out spin–orbit coupling, which narrows the ground state's gap by 0.25 eV. Unless it is said below, a deep level stays put while those edges move, so its depth changes by that edge's shift.", "The formation energies and levels are from single points in our DFT code with r²SCAN+rVV10, at the same k-point, on the structures that VASP relaxed: the perfect cell's and the defect's at charges of +1 and −1. The elements' energies are our DFT code's too, as the chemical potentials are. The structures, the spins, the orbitals that decide which states count and the band masses are VASP's. So are r²SCAN's own gap and band edges above. In our DFT code, Gd's seven 4f electrons are in the valence, with their spins parallel to any others.", "The level (+1/0) is shallow: no deeper state of its electron was found by a search that began in PBEsol, and a hydrogen-like model with a calculated band mass of 0.1 free-electron masses binds it by under 0.01 eV. No negative state was found to be stable in the gap (though the crossing (+1/−1) lies only 0.04 eV inside the conduction band).", "At a charge of +1, it has 4 Te at 2.94 to 3.08 Å, where Hg had 4 Te at 2.82 Å, and lies 0.6 Å off the site.", "At a charge of −1 it or the atoms near it can rearrange, but the best such structure that was found misses being stable by 0.09 eV where it comes nearest: it has 5 Te at 2.99 to 3.09 Å, where Hg had 4 Te at 2.82 Å, and lies 0.3 Å off the site, and one Te atom has moved 1.1 Å towards the defect's site.", "These energies put the crystal 13 meV per atom above its competing phases of other formulas, which is within the functional's error, so it is taken as level with them, which narrows the chemical potentials' range or fixes them.", "In VASP the 4f electrons of Gd are held in the core, so any band edge, level or trapping that they would bring is left out."]}, "run_times": {"this_property": ["Our DFT code, r²SCAN single point, 2 runs (12 atoms): 13 s (36 k-points) and 36 s (120 k-points) on 4 vCPUs (AMD EPYC).", "Our DFT code, r²SCAN single point with band energies (12 atoms, 72 k-points, bands at 76 k-points): 22 s on 16 vCPUs (Intel Xeon).", "Our DFT code, r²SCAN single point with band energies, 2 runs (12 atoms, bands at 4 k-points): 16 s (64 k-points) and 22 s (72 k-points) on 4 vCPUs.", "Our DFT code, HSE06 single point with band energies (12 atoms, 48 k-points, bands at 1 k-point): 4.3 min on 16 vCPUs (AMD EPYC).", "Our DFT code, r²SCAN DFPT Γ-point phonons, permittivity and Born charges with their ground state (12 atoms, 72 k-points, further k-points of its own for the field's response): 1.9 min on 16 vCPUs (AMD EPYC).", "pydefect, finite-size charge corrections, 12 runs: 2 to 4 s each on 4 vCPUs (AMD EPYC), summing to 30 s.", "Our DFT code, r²SCAN+rVV10 single point, 3 runs (48 atoms, 1 k-point): from 78 s to 3.0 min (both of those: spin-polarised, charged cell) on 4 vCPUs (Intel Xeon), summing to 5.7 min.", "Our DFT code, r²SCAN+rVV10 single point with band energies (12 atoms, 64 k-points, bands at 4 k-points): 54 s on 4 vCPUs (Intel Xeon).", "Its runs, timed or not, include those on the perfect crystal, and any on an element, but not those behind its hull of competing phases."]}}